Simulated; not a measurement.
{"material": "amorphous SnO₂", "defect": "interstitial Cl", "method": "These results are calculated by density functional theory, in the hybrid HSE06 unless a key names another functional. The film is modelled by 6 periodic cells, with no surface, which were chosen from 8 for a low energy and a wide gap. First the learned potential PET-MAD-S 1.6 quenched them from the melt at about 60 K/ps, with springs to keep hot anions from pairing. r²SCAN then aged each by keeping whichever of over 100 local disturbances lowered it, and r²SCAN+rVV10 relaxed it to zero stress. Plain r²SCAN then relaxed its atoms once more. Each site is a random hollow of a cell. The film only relaxes about the defect, and isn't melted or annealed with it, so an impurity that was there during growth may be bonded otherwise. The search can move the defect by a bond or more, and to another place at each charge. Our plane-wave PAW DFT code relaxed each charge at fixed volume and spin, first in r²SCAN (500 eV) from distorted starts and from the neighbouring charges' structures, and then in HSE06 (450 eV) from the best of those, at the k-point (¼, ¼, ¼), with Γ too for the band edges. Spin–orbit coupling and zero-point motion are left out. Charged cells have Kumagai and Oba's correction, and vertical levels that of Gake et al., both in our own code, with the film's dielectric constants from perturbation theory in r²SCAN, at Γ in one to three of its cells. A carrier that is trapped away from the defect gets a point charge of its own, even in a neutral cell. Where such a neutral has one pair and no spin, the defect's point charge is shifted by the dipole of the ions' moves. With a distant carrier the correction is rough, and can be off by more than the error stated below.", "known_error": "In our tests, mostly on vacancies, H and main-group guests in oxides and nitrides, a site's thermodynamic level in HSE06 moved by 0.05 eV in VASP at the same structures (root mean square), by 0.2 in a cell four times as large, and by 0.2 with 60% more starts, which moved a mean of six sites by 0.1. Most hardly moved, and a few by 1 eV or more. Those starts moved HSE06's vertical levels by 0.4 eV, and formation energies in both HSE06 and r²SCAN by 0.2, apart from two sites in Si₃N₄. Where we compared them, HSE06's gaps of such cells lay from about 1.5 eV under measured ones (SiO₂ and AlN) to about 1 over (Nb₂O₅), so whether a level near an edge is in a real film's gap isn't settled.", "check_against_measurements": "In HSE06, eleven vertical levels in amorphous oxides were 0.9 eV from measured absorption, photoemission and detrapping energies (root mean square), which misses our bar of 0.6, though an absorption also has the attraction that these leave out. The error in a change was 1.2 eV, against 2.1 for predicting none. HSE06's thermodynamic levels in two silicate glasses failed against redox potentials in melts: under 80% of pairs were in order, and changes were worse than predicting none. A melt compensates each charge and these cells don't, and the errors follow the defect's charge, by about 1 eV for each unit.", "definitions": "A level is the Fermi level at which two relaxed charges are equal in energy, whatever barrier lies between them. A vertical level keeps the atoms of its first charge, and has no attraction between electron and hole. Each method's edges are its own highest filled and lowest empty levels of the same cell with nothing added. They can be tail states, and they and the film's own traps can lie on the miscoordinated atoms that a fast quench leaves. U is the level at which a charge gains an electron less that at which it loses one. It is given only at sites where every carrier is on or beside the defect, so its mean needn't be the difference of the mean levels. A carrier counts as spread if under about half of it lies in a sphere of 15 atoms' volume. So small a cell can't hold a shallow, hydrogen-like state. A state with no unpaired electron is spin-restricted. Some vertical levels' final states were also tried with two unpaired electrons, of parallel or opposed spins, and the lowest that is on or beside the defect counts. Each method has its own state of each charge, which is the lowest that it found before any correction, except that one with a spread carrier has to be 0.7 eV lower to count, and one with a carrier trapped elsewhere 0.5 eV. Charges that weren't tried can be lower, as the film itself can trap further carriers. A bond is any contact within 0.45 Å of the covalent radii's sum that no third atom bridges at over 80°. But two cations, or two anions, that have two N or O neighbours in common count as bonded only if they share a filled orbital near the gap. Formation energies have the Fermi level at the method's own valence edge, and exchange atoms with Cl₂ molecules. They leave out what the glass itself gained, where undoing the defect shows a gain. An atom's spin or share is that in its Voronoi cell. Where a state lists contacts between the film's cations, two that have an N or O neighbour in common appear only if they share a filled orbital near the gap. A real bond can be missing from that list.", "charges_tried": ["+1", "0", "−1"], "site": "1 of 6", "place_angstrom": [0.92, 5.22, 1.34], "the_host_cells_atoms_by_number_of_bonds_in_r2scan": {"O": {"2": 5, "3": 62, "4": 3}, "Sn": {"5": 4, "6": 29, "7": 2}}, "structure_before_relaxing_made_from_the_r2scan_host": {"lattice_angstrom": [[10.602, -0.053, 0.239], [-0.054, 11.12, -0.264], [0.242, -0.263, 10.924]], "positions_angstrom": {"O1": [1.65, 2.74, 5.68], "O2": [2.66, 5.49, 4.96], "O3": [7.41, 0.37, 5.89], "O4": [7.92, 1.94, 10.71], "O5": [7.89, 7.02, 9.37], "O6": [4.14, 10.23, 9.63], "O7": [2.91, 3.25, 3.35], "O8": [1.44, 6.96, 2.18], "O9": [3.65, 5.37, 1.95], "O10": [7.03, 9.07, 6.51], "O11": [3.47, 8.07, 3.47], "O12": [10.65, 2.33, 10.8], "O13": [3.92, 4.09, 7.29], "O14": [6.04, 5.16, 8.95], "O15": [4.78, 7.56, 8.81], "O16": [5.11, 10.48, 3.61], "O17": [9.92, 7.52, 5.98], "O18": [1.2, 3.6, 8.35], "O19": [5.1, 0.08, 7.73], "O20": [2.6, 2.43, 0.7], "O21": [1.76, 8.04, 5.67], "O22": [6.8, 9.24, 9.36], "O23": [4.66, 9.25, 1.39], "O24": [6.0, 4.23, 0.2], "O25": [6.29, 0.24, 0.86], "O26": [1.23, 9.69, 3.37], "O27": [10.28, 8.67, 0.26], "O28": [3.11, 0.75, 3.04], "O29": [4.24, 9.07, 6.22], "O30": [2.21, -0.26, 6.39], "O31": [0.73, 4.78, 10.64], "O32": [10.18, 0.69, 7.74], "O33": [8.98, 3.09, 8.54], "O34": [6.59, 1.6, 3.68], "O35": [6.72, 6.08, 1.84], "O36": [3.02, 1.63, 8.25], "O37": [5.17, 6.5, 6.67], "O38": [0.28, 1.32, 3.95], "O39": [4.67, 1.36, 5.63], "O40": [7.97, 6.03, 4.22], "O41": [9.54, 6.23, 1.57], "O42": [0.48, 0.4, 1.63], "O43": [7.64, 8.59, 0.93], "O44": [5.81, 3.66, 4.88], "O45": [5.17, 2.55, 1.91], "O46": [4.93, 7.05, 0.31], "O47": [6.6, 2.84, 7.31], "O48": [5.47, 1.95, 9.53], "O49": [8.61, 4.67, 10.46], "O50": [2.73, 6.84, 10.25], "O51": [7.82, 0.35, 8.64], "O52": [9.52, 8.58, 3.3], "O53": [3.47, 4.07, 9.98], "O54": [8.45, 3.22, 2.33], "O55": [2.49, 6.27, 7.48], "O56": [9.6, 10.63, 10.35], "O57": [7.67, 5.95, 6.82], "O58": [8.22, 11.07, 2.39], "O59": [10.66, 5.15, 7.08], "O60": [10.64, 6.65, 9.26], "O61": [1.75, 9.07, 8.59], "O62": [0.66, 3.79, 2.19], "O63": [6.53, 8.31, 3.24], "O64": [2.26, 9.52, 0.71], "O65": [1.62, 0.42, 9.66], "O66": [8.85, 3.56, 5.44], "O67": [9.93, 10.46, 5.32], "O68": [9.52, 8.97, 8.14], "O69": [0.2, 5.81, 4.02], "O70": [4.99, 6.31, 4.19], "Sn71": [1.95, 5.13, 3.09], "Sn72": [6.92, 5.88, 10.75], "Sn73": [9.34, 5.52, 5.63], "Sn74": [7.15, 1.9, 1.73], "Sn75": [8.64, 10.34, 6.86], "Sn76": [3.64, 7.3, 5.5], "Sn77": [6.51, 9.97, 2.09], "Sn78": [0.96, 10.14, 10.61], "Sn79": [3.13, 9.88, 2.65], "Sn80": [7.07, 3.28, 9.33], "Sn81": [10.19, 4.69, 9.04], "Sn82": [4.15, 3.81, 0.77], "Sn83": [4.93, 7.07, 2.36], "Sn84": [4.71, 2.22, 7.49], "Sn85": [6.59, 7.56, 7.84], "Sn86": [0.79, 0.98, 5.91], "Sn87": [2.92, 10.64, 7.94], "Sn88": [4.02, 8.39, 10.51], "Sn89": [3.98, 5.65, 8.75], "Sn90": [5.54, 10.44, 5.61], "Sn91": [6.33, 5.49, 5.34], "Sn92": [4.56, 2.13, 3.8], "Sn93": [0.55, 7.86, 4.03], "Sn94": [9.67, 4.19, 1.18], "Sn95": [8.71, 8.8, 10.06], "Sn96": [9.99, 10.62, 3.24], "Sn97": [6.08, -0.03, 9.67], "Sn98": [1.54, 1.96, 2.46], "Sn99": [2.0, 2.49, 9.81], "Sn100": [9.46, 1.25, 9.55], "Sn101": [8.16, 7.27, 2.6], "Sn102": [7.34, 2.36, 5.42], "Sn103": [0.69, 6.99, 0.25], "Sn104": [2.0, 4.42, 6.6], "Sn105": [0.64, 7.77, 7.4], "Cl106": [0.92, 5.22, 1.34]}}, "gap_in_hse06_ev": 2.41, "gap_in_r2scan_ev": 1.31, "levels": [{"charges": "+1/0", "above_valence_edge_in_hse06_ev": 2.9, "below_conduction_edge_in_hse06_ev": -0.49, "above_valence_edge_in_r2scan_ev": 1.9, "notes_on_hse06": ["Here it lies above the conduction edge, so charge 0 is at best metastable."]}, {"charges": "0/−1", "above_valence_edge_in_hse06_ev": 2.2, "below_conduction_edge_in_hse06_ev": 0.21, "above_valence_edge_in_r2scan_ev": 1.36, "notes_on_hse06": ["Here neither charge is the lowest anywhere in the gap."]}, {"charges": "+1/−1", "above_valence_edge_in_hse06_ev": 2.55, "below_conduction_edge_in_hse06_ev": -0.14, "above_valence_edge_in_r2scan_ev": 1.63, "notes_on_hse06": ["Here it lies above the conduction edge, so charge −1 is at best metastable."]}], "vertical_levels": [{"from_charge": "0", "to_charge": "+1", "above_valence_edge_in_hse06_ev": 0.19, "below_conduction_edge_in_hse06_ev": 2.23}, {"from_charge": "−1", "to_charge": "0", "above_valence_edge_in_hse06_ev": 0.7, "below_conduction_edge_in_hse06_ev": 1.72}], "u_by_charge_in_hse06_ev": {"0": -0.7}, "states_in_hse06": [{"charge": "+1", "unpaired_electrons": 0, "carriers": "on or beside the defect", "lowest_of_the_charges_tried_at_fermi_levels": "throughout the gap", "formation_energy_in_hse06_ev": 0.51, "formation_energy_in_r2scan_ev": 1.3, "correction_included_in_hse06_ev": 0.26, "bonds_of_the_added_Cl": "O at 1.64, Sn at 2.63, Sn at 2.73 Å", "new_bonds_between_anions": ["O9–Cl106 at 1.63 Å"], "unpaired_electrons_tried_in_either_method": [0, 2], "starts": {"HSE06": 1, "r²SCAN": 14}, "largest_force_ev_per_angstrom": 0.021, "relaxed_positions_of_atoms_that_moved_over_0.15_angstrom": {"O1": [1.27, 3.1, 5.58], "O2": [2.68, 5.39, 5.12], "O6": [4.16, 10.15, 9.49], "O7": [2.94, 2.78, 3.43], "O8": [1.43, 7.54, 2.12], "O9": [4.14, 4.66, 1.93], "O11": [3.62, 8.24, 3.56], "O14": [6.0, 5.04, 9.05], "O15": [4.86, 7.44, 8.85], "O16": [5.37, 10.71, 3.59], "O20": [2.64, 2.16, 0.56], "O24": [6.15, 4.12, 0.28], "O25": [6.46, 0.11, 0.73], "O26": [1.11, 9.72, 3.54], "O28": [3.1, 0.37, 2.81], "O29": [4.12, 9.26, 6.25], "O30": [2.15, -0.05, 6.31], "O34": [6.66, 1.93, 3.71], "O37": [5.22, 6.74, 6.53], "O41": [9.68, 6.22, 1.71], "O42": [0.46, 0.19, 1.55], "O44": [5.82, 3.75, 5.29], "O45": [5.22, 2.07, 1.77], "O47": [6.63, 2.69, 7.49], "O48": [5.43, 1.92, 9.73], "O55": [2.51, 6.31, 7.65], "O59": [10.64, 5.34, 7.18], "O61": [1.68, 9.11, 8.46], "O62": [0.71, 3.52, 2.23], "O64": [2.23, 9.53, 0.44], "O65": [1.59, 0.41, 9.49], "O67": [9.82, 10.61, 5.29], "Sn71": [1.63, 4.27, 3.86], "Sn74": [7.29, 1.83, 1.75], "Sn78": [0.91, 10.1, 10.39], "Sn79": [2.71, 9.55, 2.39], "Sn82": [4.36, 3.27, 0.46], "Sn83": [5.06, 7.22, 2.4], "Sn86": [0.69, 1.09, 5.82], "Sn87": [2.95, 10.63, 7.78], "Sn89": [3.95, 5.61, 8.93], "Sn92": [4.62, 1.57, 3.63], "Sn98": [1.63, 1.67, 2.26], "Sn104": [1.99, 4.54, 6.81], "Cl106": [2.86, 5.67, 2.0]}}, {"charge": "0", "unpaired_electrons": 1, "carriers": "on or beside the defect", "formation_energy_in_hse06_ev": 3.41, "formation_energy_in_r2scan_ev": 3.2, "bonds_of_the_added_Cl": "Sn at 2.44, Sn at 2.82 Å", "atoms_with_most_spin": [{"atom": "O9", "spin": 0.7, "from_the_added_atom_angstrom": 2.2, "bonds": "Sn at 2.04, Sn at 2.19 Å"}, {"atom": "Cl106", "spin": 0.26}], "unpaired_electrons_tried_in_either_method": [1], "starts": {"HSE06": 1, "r²SCAN": 13}, "largest_force_ev_per_angstrom": 0.012, "relaxed_positions_of_atoms_that_moved_over_0.15_angstrom": {"O1": [1.31, 3.08, 5.56], "O2": [2.69, 5.38, 5.13], "O6": [4.16, 10.18, 9.48], "O7": [2.96, 2.78, 3.39], "O8": [1.26, 7.84, 2.07], "O9": [4.58, 4.72, 2.11], "O16": [5.36, 10.68, 3.57], "O20": [2.63, 2.25, 0.62], "O24": [6.17, 4.12, 0.22], "O25": [6.5, 0.05, 0.71], "O26": [1.11, 9.77, 3.63], "O28": [3.05, 0.33, 2.83], "O29": [4.15, 9.22, 6.15], "O30": [2.16, -0.05, 6.35], "O34": [6.63, 1.92, 3.68], "O37": [5.2, 6.7, 6.62], "O41": [9.69, 6.22, 1.75], "O42": [0.41, 0.18, 1.57], "O44": [5.81, 3.73, 5.31], "O45": [5.21, 1.99, 1.72], "O47": [6.63, 2.68, 7.47], "O48": [5.41, 1.93, 9.72], "O49": [8.71, 4.74, 10.57], "O52": [9.4, 8.6, 3.39], "O55": [2.48, 6.29, 7.68], "O59": [10.64, 5.29, 7.17], "O61": [1.68, 9.14, 8.46], "O62": [0.6, 3.45, 2.3], "O64": [2.22, 9.61, 0.39], "O67": [9.81, 10.6, 5.32], "Sn71": [1.66, 4.3, 3.81], "Sn74": [7.3, 1.73, 1.74], "Sn77": [6.42, 9.86, 1.99], "Sn78": [0.88, 10.12, 10.4], "Sn79": [2.65, 9.49, 2.37], "Sn82": [4.37, 3.38, 0.58], "Sn83": [4.99, 6.85, 2.38], "Sn84": [4.71, 2.29, 7.35], "Sn86": [0.7, 1.08, 5.83], "Sn89": [3.97, 5.63, 8.93], "Sn92": [4.6, 1.52, 3.59], "Sn98": [1.6, 1.66, 2.28], "Sn104": [1.99, 4.52, 6.81], "Cl106": [2.54, 5.54, 1.91]}}, {"charge": "−1", "unpaired_electrons": 0, "formation_energy_in_hse06_ev": 5.61, "formation_energy_in_r2scan_ev": 4.57, "correction_included_in_hse06_ev": -0.06, "bonds_of_the_added_Cl": "Sn at 2.43, Sn at 2.66, Sn at 2.75 Å", "unpaired_electrons_tried_in_either_method": [0], "starts": {"HSE06": 1, "r²SCAN": 9}, "largest_force_ev_per_angstrom": 0.038, "relaxed_positions_of_atoms_that_moved_over_0.15_angstrom": {"O1": [1.33, 3.05, 5.54], "O2": [2.74, 5.35, 5.1], "O6": [4.17, 10.15, 9.49], "O7": [2.94, 2.79, 3.35], "O8": [1.21, 7.9, 2.08], "O9": [4.68, 4.78, 2.49], "O15": [4.88, 7.48, 8.95], "O16": [5.31, 10.65, 3.57], "O23": [4.52, 9.3, 1.35], "O25": [6.44, 0.09, 0.72], "O26": [1.11, 9.79, 3.67], "O27": [10.21, 8.65, 0.13], "O28": [3.02, 0.34, 2.86], "O30": [2.17, -0.09, 6.37], "O34": [6.61, 1.85, 3.66], "O35": [6.9, 6.04, 1.8], "O41": [9.68, 6.2, 1.74], "O42": [0.38, 0.17, 1.58], "O44": [5.82, 3.73, 5.2], "O45": [5.12, 2.06, 1.71], "O46": [4.89, 6.94, 0.44], "O52": [9.4, 8.61, 3.41], "O61": [1.64, 9.15, 8.46], "O62": [0.52, 3.42, 2.34], "O64": [2.22, 9.62, 0.42], "O67": [9.8, 10.6, 5.33], "O70": [5.11, 6.5, 4.41], "Sn71": [1.67, 4.32, 3.76], "Sn77": [6.42, 9.87, 1.99], "Sn78": [0.88, 10.1, 10.42], "Sn79": [2.67, 9.47, 2.41], "Sn82": [4.23, 3.7, 0.94], "Sn83": [4.99, 6.75, 2.47], "Sn91": [6.36, 5.52, 5.48], "Sn92": [4.57, 1.52, 3.59], "Sn98": [1.56, 1.65, 2.28], "Sn104": [2.02, 4.48, 6.79], "Cl106": [2.32, 5.51, 1.74]}}]}